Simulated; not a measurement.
{"formula": "Mn3F8", "space_group": "Cc", "property": "band gap", "method": {"name": "HSE06, without phonons or spin–orbit coupling", "program": "dft", "known_error": "In our tests on 44 magnetic insulators of 3d metals, HSE06 missed the measured gap, mostly an edge of absorption, by 0.7 eV on average, and was usually too wide."}, "notes": ["The least direct gap is taken within one spin.", "Excitations within a partly filled d shell can absorb light far below this gap.", "Coordinates of k are in the reciprocal axes of the conventional cell.", "The remaining notes are on the crystal's structure and ground state.", "r²SCAN+U+rVV10 can choose the wrong magnetic order, or give one to a crystal that really has none."], "caution": "The crystal's structure or ground state is in some doubt; see the notes after the results.", "structure": {"cell": {"a": 6.592, "b": 10.834, "c": 8.061, "beta": 91.15}, "sites": [["Mn", "4a", -0.0022, 0.0845, -0.0075], ["Mn", "4a", 0, 0.4172, 0.5], ["Mn", "4a", 0.2506, 0.1679, 0.5139], ["F", "4a", 0.0275, 0.0547, 0.6244], ["F", "4a", 0.0441, 0.2405, 0.3965], ["F", "4a", 0.229, 0.1535, 0.0864], ["F", "4a", 0.2593, -0.0247, 0.8769], ["F", "4a", 0.2551, 0.318, 0.6377], ["F", "4a", 0.2643, 0.4836, 0.3987], ["F", "4a", 0.4611, 0.2711, 0.374], ["F", "4a", 0.4563, 0.09, 0.6315]], "relaxed_in": "r²SCAN+U+rVV10 (U = 1.7 eV on Mn)", "starting_structure": "a calculated one from the Materials Project"}, "values": {"band_gap_eV": 2.99, "gap_type": "indirect", "valence_top_at": "Γ", "conduction_bottom_at": "zone-boundary point k = (0.5, 0.5, −0.5)", "least_direct_gap_eV": 3.05, "least_direct_gap_at": "zone-boundary point k = (0, 1, 0)", "sizes_of_the_largest_moments_within_atomic_spheres_μB": {"Mn": 4.23}}, "ground_state": {"method": "r²SCAN+U+rVV10", "program": "dft", "energy_above_hull_meV_per_atom": 99, "band_gap_eV": 1.51, "magnetic_order": "ferromagnetic", "kind_of_order_is_decided_in_this_method": false}, "notes_on_the_results": {"notes": ["Both edges belong to the majority spin.", "The remaining notes are on the crystal's structure and ground state.", "The magnetic order is undecided, since the lowest states are too close to rank with confidence."]}, "run_times": {"this_property": ["HSE06 single point (22 atoms, 24 k-points, spin-polarised): 44 s on 16 vCPUs (AMD EPYC)."]}}